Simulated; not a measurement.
{"formula": "PtS2", "space_group": "R-3m", "property": "point defect", "of": {"defect": "interstitial H"}, "method": {"name": "r²SCAN+rVV10 supercell at one k-point, searched from several starting structures in PBEsol, corrected for its size, and set against HSE06's band edges", "program": "VASP 6.6.1, with our DFT code for the band edges and the permittivity, and pydefect 0.10.1 for the correction"}, "notes": ["Charges from +1 to −1 were calculated, in a supercell of 48 atoms whose images lie 9.8 Å apart. There, at one mean-value k-point, away from Γ, VASP relaxed eleven defect structures with PBEsol, and then, with r²SCAN+rVV10, the best at each charge that the defect held. A relaxation stops, often at its first step in the second functional, once it is predicted to gain under 4 meV more in the first or 8 meV in the second, and that gain is counted. One that runs out of steps may have up to 50 meV left. The size correction (after Kumagai and Oba) uses a static permittivity of 6.2 to 15.1 by axis.", "H₂ is taken as no richer than at 1000 K and 1 bar, and all else is at 0 K. Steam and hydrogen's other gaseous compounds are counted only as solids at 0 K, so in a crystal that hydrogen reduces easily the true formation energy is higher.", "Only the nearest neighbours are listed, so longer bonds may be left out.", "The remaining notes are on the crystal's structure and ground state.", "The gap in r²SCAN+rVV10 is typically 20 to 30% too narrow, by our tests."], "caution": "Some of these results are doubtful; see the notes after them.", "values": {"host_band_gap_eV": 1.76, "stable_charges": [1, 0, -1], "transition_levels": [{"charges": "+1/0", "above_valence_band_eV": 1.08, "below_conduction_band_eV": 0.68}, {"charges": "0/-1", "above_valence_band_eV": 1.43, "below_conduction_band_eV": 0.33}], "formation_energy_with_fermi_level_at_valence_band_top_eV": {"+1": 0.39, "0": 1.47, "-1": 2.89}, "formation_energy_with_fermi_level_in_mid_gap_eV": 1.27, "growth_for_these_energies": {"favours_the_defect": "most", "chemical_potentials_from_elements_at_0_K_eV": {"H": -0.71}, "in_equilibrium_with": ["H₂ gas at 1000 K and 1 bar"]}, "unpaired_electrons": {"+1": 0, "0": 1, "-1": 0}, "capture_of_a_carrier": {"charge_before": 0, "captures": "hole", "zero_phonon_line_eV": 1.08, "relaxation_energy_eV": 0.66, "mean_phonon_energy_meV": 20, "huang_rhys_factor": 33.9, "classical_barrier_to_nonradiative_capture_eV": 0.07, "emission_peak_if_radiative_eV": null, "emission_width_at_300_K_eV": null}}, "structure": {"cell": {"a": 3.529, "c": 16.569}, "sites": [["Pt", "3a", 0, 0, 0], ["S", "6c", 0, 0, 0.2583]], "relaxed_in": "r²SCAN+rVV10", "starting_structure": "a calculated one from the Open Quantum Materials Database"}, "ground_state": {"method": "r²SCAN+rVV10", "program": "our DFT code", "energy_above_hull_meV_per_atom": 9, "magnetic_order": "none"}, "notes_on_the_results": {"notes": ["Aligned by the mean electrostatic potential, HSE06's valence-band top lies 0.34 eV below r²SCAN+rVV10's, and its conduction-band bottom 0.27 eV above r²SCAN+rVV10's, whose gap is 1.14 eV with the supercell's settings. These values leave out spin–orbit coupling, which widens the ground state's gap by 0.02 eV. Unless it is said below, a deep level stays put while those edges move, so its depth changes by that edge's shift.", "At a charge of +1, it has 1 S at 1.36 Å. At a charge of 0, with one unpaired electron and 74% of the atoms' spin on one Pt and one S, it has 1 S at 1.36 Å. At a charge of −1, it has 1 S at 1.60 Å and 1 Pt at 1.67 Å.", "At a charge of 0 the defect can capture a hole from the valence-band top, which frees 1.08 eV. The atoms then move, by 3.8 amu^½ Å in mass-weighted distance, and give 0.66 eV to phonons, so the emission peaks at 0.42 eV. By the forces that set off that motion, the phonons' mean energy is 20 meV, and so the Huang–Rhys factor is 34. That makes the band 0.27 eV wide at half its height in the cold, and 0.45 eV at 300 K. The two states' parabolas cross 0.07 eV up, which is the classical barrier to capture without light. Any error in HSE06's gap passes into these energies. Stiff modes rule the phonons' mean energy, so the Huang–Rhys factor is a lower bound. By these energies so much of what the capture frees goes to phonons that it would hardly give light, so its peak and width are only for information. In our tests in GaN, this method's emission peaks were 0.15 to 0.9 eV too low.", "The remaining notes are on the crystal's structure and ground state.", "The crystal lies 9 meV per atom above another structure of this formula, a measured one (COD 1541044) in space group P-3m1."], "on_the_method": {"known_error": "This sort of defect wasn't checked systematically, but donors' levels deeper than 0.1 eV were 0.4 eV from measured ones on average, and anion vacancies' 0.6 eV; formation energies were 0.5 eV off for Schottky and Frenkel pairs, nearly all in halides, and a like calculation of neutral oxygen vacancies was 0.8 eV off."}}, "run_times": {"this_property": ["Our DFT code, r²SCAN single point, 2 runs (3 atoms): 4 s (196 k-points) and 9 s (784 k-points) on 4 vCPUs.", "Our DFT code, r²SCAN single point with band energies, 2 runs (3 atoms, 196 k-points): 4 s (bands at 31 k-points) and 5 s (bands at 100 k-points) on 4 vCPUs (Intel Xeon).", "Our DFT code, HSE06 single point with band energies, 2 runs (3 atoms, 256 k-points): 11 s (bands at 1 k-point) and 16 s (bands at 4 k-points) on 16 vCPUs.", "Our DFT code, r²SCAN single point with band energies (3 atoms, 320 k-points, bands at 4 k-points): 4 s on 4 vCPUs (AMD EPYC).", "Our DFT code, r²SCAN DFPT Γ-point phonons, permittivity and Born charges with their ground state (3 atoms, 392 k-points, further k-points of its own for the field's response): 26 s on 4 vCPUs (Intel Xeon).", "pydefect, finite-size charge corrections, 18 runs: 2 to 6 s each on 4 vCPUs (AMD EPYC), summing to 46 s.", "Its runs, timed or not, include those on the perfect crystal, and any on an element, but not those behind its hull of competing phases."]}}